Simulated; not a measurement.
{"series": "Mean threshold displacement energies of S", "what_changes": "the crystal", "about": "These values are gathered from the members' own records, and the series may have further members that aren't given here. A pair of members is compared in the methods that have both. The methods disagree on it if two put it in opposite orders, each by more than any stated margin, and it's otherwise too close to tell if one is within that margin. Signs are counted likewise. A percentage is null where the mean size is within the margin. Agreement between methods doesn't show that they're right.", "quantities": [{"quantity": "the mean over random directions of the threshold for any lasting damage, in eV", "methods_and_checks": ["Molecular dynamics in r²SCAN, in VASP, from rest, in cells of about 140 to 200 atoms. The damage may be among any of the crystal's elements, and not only the struck one. In crystals of this sort these thresholds haven't been checked against measurements. In oxides, the same method's least thresholds for O came out 60% and 72% under two measured ones."], "members": [{"member": "S, bonded to 3 Mo, in MoS2 (2H structure)", "note": "It's the mean of only 6 directions, with a standard error of 23%.", "r²SCAN": 23.5}, {"member": "S, bonded to 3 W, in WS2 (2H structure)", "note": "It's the mean of only 6 directions, with a standard error of 30%.", "r²SCAN": 21.7}]}, {"quantity": "the mean over random directions of the threshold for a vacancy and an interstitial, in eV", "methods_and_checks": ["Molecular dynamics in r²SCAN, in VASP, from rest, in cells of about 140 to 200 atoms. The damage may be among any of the crystal's elements, and not only the struck one. In crystals of this sort these thresholds haven't been checked against measurements. In oxides, the same method's least thresholds for O came out 60% and 72% under two measured ones."], "members": [{"member": "S, bonded to 3 Mo, in MoS2 (2H structure)", "note": "It's the mean of only 6 directions, with a standard error of 23%.", "r²SCAN": 23.5}, {"member": "S, bonded to 3 W, in WS2 (2H structure)", "note": "It's the mean of only 6 directions, with a standard error of 30%.", "r²SCAN": 21.7}]}]}